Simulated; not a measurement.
{"formula": "Ca2YbCu2O4Br2", "space_group": "I4/mmm", "property": "altermagnetism and spin splitting", "method": {"name": "r²SCAN+U+rVV10 (U = 3 eV on Cu)", "program": "dft", "known_error": "Its classing of a given order agreed with a second analysis for all 137 antiferromagnets in our tests, so it is as sure as the calculated order and structure."}, "notes": ["These values belong to the calculated collinear order, which may well not be the real one, and another order would have others.", "The values leave out spin–orbit coupling.", "The remaining notes are on the crystal's structure and ground state.", "r²SCAN binds trivalent Yb too weakly, by about 0.6 eV for each Yb atom beyond its usual error, and divalent YbCl₂ by 0.4, in our tests against measurement. It also puts Yb's filled 4f levels too high, which narrows the gap of a compound of divalent Yb or closes it.", "r²SCAN+U+rVV10 can choose the wrong magnetic order, or give one to a crystal that really has none."], "caution": "The crystal's structure or ground state is in some doubt; see the notes after the results.", "structure": {"cell": {"a": 3.882, "c": 22.934}, "sites": [["Ca", "4e", 0, 0, 0.1338], ["Yb", "2a", 0, 0, 0], ["Cu", "4e", 0, 0, 0.4362], ["O", "8g", 0, 0.5, 0.065], ["Br", "4e", 0, 0, 0.3068]], "relaxed_in": "r²SCAN+U+rVV10 (U = 3 eV on Cu)", "starting_structure": "a calculated one from the Open Quantum Materials Database"}, "values": {"is_altermagnet": false, "largest_spin_moment_within_a_sphere_μB": 0.61}, "ground_state": {"method": "r²SCAN+U+rVV10", "program": "dft", "energy_above_hull_meV_per_atom": 79, "magnetic_order": "antiferromagnetic"}, "notes_on_the_results": {"notes": ["In the calculated order, Cu spins are opposed in all of the Cu–Cu pairs at 2.93 Å and in half at 3.88 Å. In the calculated order, Yb spins are opposed in half of the Yb–Yb pairs at 3.88 Å and in all at 5.49 Å. The real crystal's pattern can be another.", "It isn't an altermagnet, since a translation takes one spin's atoms to the other's, which makes the two spins' bands the same at every k-point. None of the orders that were searched is one.", "The remaining notes are on the crystal's structure and ground state.", "The crystal comes out as a metal with its U, which suits insulators: a U favours moments, and an order of charges or orbitals that would open a gap can be missed."]}}